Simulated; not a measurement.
{"subject": "Segregation of Al in place of Si to the (103)[010] symmetric tilt boundary of MoSi2 (C11b)", "series": ["Guests in place of Si at the (103)[010] symmetric tilt boundary of MoSi2 (C11b), in which the guest changes", "Al in place of Si at the grain boundaries of MoSi2 (C11b), in which the boundary changes"], "method": "Plane-wave PAW r²SCAN, at a cutoff of 450 eV, with no spin–orbit coupling, zero-point energy or entropy. The periodic cell has 180 sites and one guest for every 0.99 nm² of the boundary, 10.1 Å from its images. Its size is fixed, and its second boundary, whose atoms are held, is 12.1 Å away. The learned potential PET-MAD proposed forms at the boundary from 36 starts. r²SCAN relaxed 4 of those forms, mostly the likeliest to be lowest. The perfect crystal, in a cell of 81 sites, was searched likewise. Throughout, the perfect crystal included, the guest replaces one Si atom. It may prefer another sort of site, which isn't compared here. A guest beside a vacancy wasn't tried, and a large one may lie lower there. Relaxations ran to 0.015 eV/Å, looser than the program's default, on 4 k-points with a Gaussian smearing of 0.25 eV. Each energy is a single point on 24 k-points, at a smearing of 0.15 eV, with a search for lower electronic states, extrapolated to no smearing. In those the program solves a few k-points and interpolates to the rest, which isn't its default, and the search's trials take a coarser mesh. The other cells' meshes are about as dense. The other methods are such single points on r²SCAN's lowest structures, scaled to their own volume of MoSi2: PBEsol (300 eV, lengths × 0.9978) and RPBE (300 eV, lengths × 1.0101). Neighbours are an element's atoms up to 1.25 times as far as its nearest. A segregation energy is a form's energy less that of the guest's lowest form in the perfect crystal, so a negative one means that the boundary binds it. The perfect crystal's lowest form was also relaxed in r²SCAN in a cell of 432 sites. That changes its lowest energy by -0.05 eV in r²SCAN, -0.03 eV in PBEsol and -0.03 eV in RPBE, and the segregation energies count from there. Whether the guest would dissolve or precipitate isn't tested.", "known_errors": "In our tests on 6 cases in conducting compounds, twice the area moved the lowest segregation energy by 0.03 eV on average (3% of the mean size, and at most 0.05 eV), and the change in the work of separation by 0.02 eV on average (2% of the mean size, and at most 0.03 eV). Harder searches on other potentials found a form over 0.05 eV lower, in the bulk or at the boundary, in 1 of 20 random cases, and on the faces in 1 of 20. The wider cells were of NiAl, RuAl and TiN, the searches were in those, ZrN and TaN, and neither had a silicide or an antisite. In MoSi2 and WSi2 a defect's energy can converge slowly with the cell's size. So a weak binding's sign may differ at a lower coverage. ", "lab_check": "Too few measurements could be compared to pass or fail our segregation energies in conducting compounds. Against the only one, a loosely measured free energy in NiAl, r²SCAN bound the guest too strongly, by 438% of the measured size.", "clean_boundary": {"method": "r²SCAN", "crystal": "C11b", "disorientation_deg": 78.4, "energy_J_m2": 0.788, "excess_volume_A": -0.0, "work_of_separation_J_m2": 4.03, "roomiest_hole_radius_A": 1.75, "roomiest_hole_radius_in_the_bulk_A": 1.73, "repeat_in_coincidence_cells": 1, "found_by": "A search of 3,470 trials on interatomic potentials, ranked by the learned PET-MAD, varied the grains' slide, the boundary's number of atoms and its repeat, at the crystal's composition. r²SCAN relaxed the lowest candidates, and this is the lowest of those that ended soundly, or the simplest that ties with it."}, "in_the_perfect_crystal": [{"form": "in place of Si", "r²SCAN": {"site_without_the_guest": {"neighbours": "9 Si at a mean 2.88 Å and 5 Mo at a mean 2.60 Å", "Voronoi_volume_A3": 13.4}, "guest_to_neighbours_A": {"Si": [2.58, 2.62, 2.62, 2.62, 2.62, 3.18, 3.18, 3.18, 3.18], "Mo": [2.64, 2.66, 2.66, 2.66, 2.66]}, "guest_Voronoi_volume_A3": 13.6, "largest_move_of_the_host_A": 0.04, "guest_Bader_charge_e": 1.96}}], "at_the_boundary": [{"form": "in place of Si, on the plane", "such_places_per_nm2": 5.04, "r²SCAN": {"site_without_the_guest": {"neighbours": "6 Si at a mean 2.82 Å and 6 Mo at a mean 2.60 Å", "Voronoi_volume_A3": 13.4}, "guest_to_neighbours_A": {"Si": [2.59, 2.59, 2.66, 2.66, 3.15, 3.15, 3.17, 3.17], "Mo": [2.64, 2.64, 2.66, 2.66, 2.67, 2.67]}, "guest_Voronoi_volume_A3": 13.7, "largest_move_of_the_host_A": 0.08, "guest_Bader_charge_e": 1.91, "segregation_energy_eV": -0.42}}, {"form": "in place of Si, 2.0 Å from the plane", "such_places_per_nm2": 10.09, "r²SCAN": {"site_without_the_guest": {"neighbours": "8 Si at a mean 2.83 Å and 5 Mo at a mean 2.61 Å", "Voronoi_volume_A3": 13.3}, "guest_to_neighbours_A": {"Si": [2.58, 2.59, 2.61, 2.61, 2.62, 3.17, 3.18, 3.18, 3.22], "Mo": [2.64, 2.66, 2.66, 2.66, 2.68]}, "guest_Voronoi_volume_A3": 13.6, "largest_move_of_the_host_A": 0.07, "guest_Bader_charge_e": 1.99, "segregation_energy_eV": -0.21}}, {"form": "in place of Si, 2.0 Å from the plane", "such_places_per_nm2": 10.09, "r²SCAN": {"site_without_the_guest": {"neighbours": "9 Si at a mean 2.87 Å and 5 Mo at a mean 2.61 Å", "Voronoi_volume_A3": 13.3}, "guest_to_neighbours_A": {"Si": [2.57, 2.61, 2.61, 2.62, 2.62, 3.15, 3.16, 3.18, 3.18], "Mo": [2.64, 2.65, 2.66, 2.68, 2.68]}, "guest_Voronoi_volume_A3": 13.6, "largest_move_of_the_host_A": 0.09, "guest_Bader_charge_e": 1.98, "segregation_energy_eV": -0.13}}, {"form": "in place of Si, on the plane", "such_places_per_nm2": 5.04, "r²SCAN": {"site_without_the_guest": {"neighbours": "4 Mo at a mean 2.61 Å and 10 Si at a mean 2.85 Å", "Voronoi_volume_A3": 13.5}, "guest_to_neighbours_A": {"Si": [2.59, 2.59, 2.62, 2.62, 2.69, 2.69, 3.15, 3.15, 3.19, 3.19], "Mo": [2.63, 2.63, 2.68, 2.68]}, "guest_Voronoi_volume_A3": 13.7, "largest_move_of_the_host_A": 0.06, "guest_Bader_charge_e": 1.96, "segregation_energy_eV": -0.09}}], "lowest_form": {"segregation_energy_eV": {"r²SCAN": -0.42, "PBEsol": -0.4, "RPBE": -0.36}, "agreement": "The methods agree on the sign. In r²SCAN, PBEsol and RPBE the boundary binds the guest. They span 0.06 eV, or 14% of the largest."}, "cohesion": {"method": "The cell is parted at the weakest cut that was found for the clean boundary (others may be as weak) by 13 Å of vacuum, with a dipole correction, and relaxed. The change in the work of separation is the guest's energy on the faces less that in its lowest form at the boundary (Rice and Wang's measure), so a positive one strengthens it and a negative one embrittles it. This is ideal brittle parting, with no plasticity, and it matters only as far as the guest gathers there. r²SCAN relaxed 3 of the potential's forms on the faces.", "lab_check": "Too few measurements could be compared to pass or fail our changes to cohesion in conducting compounds. r²SCAN had the right sign for 0 of 2 guests that mechanical tests find to strengthen NiAl's boundaries, or for 2 of 2 with the guest left where the cut finds it. No other compound was checked.", "with_the_guest_in_its_lowest_form_on_or_just_under_either_face": {"form": "in place of Si, in the outermost plane of a face that ends in Mo and Si", "r²SCAN": {"site_without_the_guest": {"neighbours": "5 Si at a mean 2.89 Å and 4 Mo at a mean 2.61 Å"}, "guest_to_neighbours_A": {"Si": [2.67, 2.71, 2.71, 3.17, 3.17, 3.26], "Mo": [2.7, 2.7, 2.75, 2.75]}, "largest_move_of_the_host_A": 0.05, "guest_Bader_charge_e": 1.17, "change_in_work_function_eV": -0.01, "segregation_energy_eV": 0.02}, "change_in_work_of_separation_eV_per_guest": {"r²SCAN": 0.43, "PBEsol": 0.36, "RPBE": 0.4}, "at_this_coverage": {"r²SCAN": {"J_m2": 0.07, "percent_of_the_clean_work": 1.7}}, "agreement": "The methods agree on the sign. In r²SCAN, PBEsol and RPBE it raises the work of separation of the boundary. They span 0.07 eV, or 16% of the largest."}, "with_the_guest_left_where_that_cut_finds_it": "the same form"}, "structure": {"about": "The lowest form at the boundary, relaxed in r²SCAN, in Å, from the guest outwards. The boundary is normal to z.", "cell": [[8.004, 6.192, 0.0], [-8.004, 6.192, 0.0], [0.0, 0.0, 24.246]], "atoms": "Al 0.00 0.00 0.00; Si -0.01 -1.65 2.00; Si 0.01 -1.65 -2.00; Mo -1.60 0.40 -2.06; Mo 1.60 0.40 2.06; Si -1.62 2.10 0.00; Si 1.62 2.10 0.00; Mo 1.62 -2.11 0.00; Mo -1.62 -2.11 0.00; Mo -1.66 0.40 2.05; Mo 1.66 0.40 -2.05; Si 0.02 2.43 -2.00; Si -0.02 2.43 2.00; Si 3.17 -0.09 0.00; Si -3.17 -0.09 0.00; Mo 0.00 4.11 0.00; Si 0.00 -4.11 0.00; Si 0.02 0.81 -4.04; Si -0.02 0.81 4.04; Si -3.18 -1.67 -2.02; Si 3.18 -1.67 2.02; Si -3.22 -1.66 2.02; Si 3.22 -1.67 -2.02; Si 3.19 2.45 2.02; Si -3.19 2.45 -2.02; Si 3.23 2.45 -2.02; Si -3.23 2.45 2.02; Si 1.58 -1.27 4.05; Si -1.58 -1.27 -4.05; Si 1.58 -3.74 2.02; Si -1.58 -3.74 -2.02; Si 1.62 -1.27 -4.05; Si -1.62 -1.27 4.05; Si 1.62 -3.74 -2.02; Si -1.62 -3.74 2.02; Mo -4.77 0.39 -2.02; Mo 4.77 0.39 2.02; Si -3.18 0.81 -4.03; Si 3.18 0.81 4.03; Mo -1.58 2.87 -4.04; Mo 1.58 2.87 4.04; Si -1.58 4.53 -2.02; Si 1.58 4.53 2.02; Si 1.62 4.53 -2.02; Si -1.62 4.53 2.02; Mo 1.62 2.87 -4.04; Mo -1.62 2.87 4.04; Si -3.22 0.81 4.03; Si 3.22 0.81 -4.03; Mo -0.02 -3.32 4.04; Mo 0.02 -3.32 -4.04; Mo 4.80 -2.09 0.00; Mo -4.80 -2.09 0.00; Si -4.81 2.08 0.00; Si 4.81 2.08 0.00; Mo -4.84 0.39 2.02; Mo 4.84 0.39 -2.02; Mo 0.02 -0.85 -6.07; Mo -0.02 -0.85 6.07; Mo 3.18 -3.33 4.05; Mo -3.18 -3.33 -4.05; Mo -0.03 -5.80 2.02; Mo 0.03 -5.80 -2.02; Mo 3.22 -3.33 -4.05; Mo -3.22 -3.33 4.05; Si 0.02 4.92 -4.05; Si -0.02 4.92 4.05; Si 1.58 1.21 6.08; Si -1.58 1.21 -6.08; Si 4.78 -1.27 4.05; Si -4.78 -1.27 -4.05; Si 6.40 -0.08 0.00; Si -6.40 -0.08 0.00; Si 1.62 1.21 -6.08; Si -1.62 1.21 6.08; Si 4.82 -1.27 -4.05; Si -4.82 -1.27 4.05; Si 0.02 3.29 -6.05; Si -0.02 3.29 6.05; Si 1.58 -2.90 6.05; Si -1.58 -2.90 -6.05; Si 1.62 -2.90 -6.05; Si -1.62 -2.90 6.05; Mo 3.18 -0.85 6.07; Mo -3.18 -0.85 -6.07; Mo 3.23 -0.85 -6.07; Mo -3.23 -0.85 6.07; Si 3.18 3.29 6.05; Si -3.18 3.29 -6.05; Si 6.38 0.81 4.03; Si -6.38 0.81 -4.03; Si 3.22 3.29 -6.05; Si -3.22 3.29 6.05; Si 6.42 0.81 -4.03; Si -6.42 0.81 4.03; Si 4.78 1.21 6.08; Si -4.78 1.21 -6.08; Si 4.83 1.21 -6.08; Si -4.83 1.21 6.08; Si -0.02 -4.98 6.07; Si 0.02 -4.98 -6.07; Si 1.58 -0.42 8.07; Si -1.58 -0.42 -8.07; Si 1.62 -0.42 -8.07; Si -1.63 -0.42 8.07; Mo 0.02 1.64 -8.09; Mo -0.02 1.64 8.09; Si 0.02 -2.51 -8.09; Si -0.02 -2.51 8.09; Mo 3.18 1.64 8.09; Mo -3.18 1.64 -8.09; Mo 6.38 -0.85 6.06; Mo -6.38 -0.85 -6.06; Mo 3.22 1.63 -8.09; Mo -3.23 1.64 8.09; Mo 6.43 -0.85 -6.06; Mo -6.43 -0.85 6.06; Si 1.58 3.69 8.09; Si -1.58 3.69 -8.09; Si 1.62 3.69 -8.09; Si -1.62 3.69 8.09; Si 3.18 -2.51 8.09; Si -3.18 -2.51 -8.09; Si 3.22 -2.51 -8.09; Si -3.23 -2.51 8.09; Si 4.78 -0.42 8.07; Si -4.78 -0.42 -8.07; Si 4.83 -0.42 -8.07; Si -4.83 -0.42 8.07; Mo 1.58 -4.56 8.09; Mo -1.58 -4.56 -8.09; Mo 1.62 -4.56 -8.09; Mo -1.62 -4.56 8.09; Si 0.02 5.77 -8.07; Si -0.02 5.77 8.07; Si 0.02 -0.03 -10.10; Si -0.02 -0.03 10.10; Si 1.58 2.05 10.10; Si -1.58 2.05 -10.10; Mo 1.56 -2.09 10.10; Mo -1.56 -2.09 -10.10; Si 1.62 2.05 -10.10; Si -1.62 2.05 10.10; Mo 1.64 -2.08 -10.10; Mo -1.64 -2.08 10.10; Si 3.18 -0.03 10.10; Si -3.18 -0.03 -10.10; Si 3.22 -0.03 -10.10; Si -3.22 -0.03 10.10; Mo -0.04 4.11 10.10; Mo 0.04 4.11 -10.10; Si -0.02 -4.14 10.10; Si 0.02 -4.14 -10.10; Mo 4.76 -2.08 10.10; Mo -4.76 -2.08 -10.10; Si 4.78 2.05 10.10; Si -4.78 2.05 -10.10; Si 4.82 2.05 -10.10; Si -4.83 2.05 10.10; Mo 4.84 -2.08 -10.10; Mo -4.85 -2.08 10.10; Si 6.38 -0.03 10.10; Si -6.38 -0.03 -10.10; Si 6.42 -0.03 -10.10; Si -6.43 -0.03 10.10; Si 0.00 -1.61 12.12; Mo 1.60 0.40 12.12; Mo -1.60 0.40 12.12; Si 0.00 2.42 12.12; Si 3.20 -1.61 12.12; Si -3.20 -1.61 12.12; Si 3.20 2.42 12.12; Si -3.20 2.42 12.12; Si 1.60 -3.78 12.12; Si -1.60 -3.78 12.12; Mo 4.80 0.40 12.12; Mo -4.80 0.40 12.12; Si 1.60 4.58 12.12; Si -1.60 4.58 12.12; Mo 0.00 -5.80 12.12"}, "run_times": ["relaxations with the learned potential PET-MAD, which propose the guest's sites, 3 runs (81 to 180 atoms): 56 to 158 s each on 16 vCPUs (AMD EPYC, Intel Xeon).", "r²SCAN relaxation, 14 runs (81 to 180 atoms): 33 to 1,063 s each on 8 vCPUs (AMD EPYC, Intel Xeon).", "r²SCAN single point, with a search for lower electronic states, in the DFT code, 4 runs (81 atoms): 231 to 308 s each on 8 vCPUs (AMD EPYC).", "PBEsol stresses of the perfect crystal, for its lattice, in the DFT code (3 atoms): 20 s on 16 vCPUs (AMD EPYC).", "PBEsol single point, with a search for lower electronic states, in the DFT code, 4 runs (81 atoms): 78 to 132 s each on 8 vCPUs (AMD EPYC).", "RPBE stresses of the perfect crystal, for its lattice, in the DFT code (3 atoms): 19 s on 16 vCPUs (AMD EPYC).", "RPBE single point, with a search for lower electronic states, in the DFT code, 4 runs (81 atoms): 91 to 137 s each on 8 vCPUs (AMD EPYC).", "r²SCAN single point, with a search for lower electronic states, in the DFT code, 2 runs (180 atoms): 28 to 52 s each on one H200.", "r²SCAN single point, with a search for lower electronic states, in the DFT code, 6 runs (180 atoms): 622 to 1,893 s each on 16 vCPUs (AMD EPYC, Intel Xeon).", "PBEsol single point, with a search for lower electronic states, in the DFT code, 2 runs (180 atoms): 220 to 287 s each on 16 vCPUs (AMD EPYC).", "PBEsol single point, with a search for lower electronic states, in the DFT code, 2 runs (180 atoms): 15 to 28 s each on one H200.", "RPBE single point, with a search for lower electronic states, in the DFT code, 2 runs (180 atoms): 347 to 367 s each on 16 vCPUs (AMD EPYC, Intel Xeon).", "RPBE single point, with a search for lower electronic states, in the DFT code, 2 runs (180 atoms): 19 to 22 s each on one H200.", "rev-vdW-DF2 stresses of the perfect crystal, for its lattice, in the DFT code (3 atoms): 36 s on 16 vCPUs (Intel Xeon).", "rev-vdW-DF2 single point, with a search for lower electronic states, in the DFT code, 2 runs (81 atoms): 112 to 135 s each on 8 vCPUs (AMD EPYC).", "r²SCAN relaxation (432 atoms): 15 s on one H100.", "r²SCAN single point, with a search for lower electronic states, in the DFT code, 2 runs (432 atoms): 46 to 69 s each on one H100.", "PBEsol single point, with a search for lower electronic states, in the DFT code, 2 runs (432 atoms): 23 to 35 s each on one H100.", "RPBE single point, with a search for lower electronic states, in the DFT code, 2 runs (432 atoms): 28 to 32 s each on one H100.", "rev-vdW-DF2 single point, with a search for lower electronic states, in the DFT code, 2 runs (432 atoms): 21 to 34 s each on one H100."]}